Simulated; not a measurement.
{"film": "amorphous In₂O₃", "defect": "an oxygen vacancy", "method": "Plane-wave PAW DFT in VASP 6.6.1, with the potentials In_d, Ga_d_GW, Zn, O and H, at 450 eV, in a periodic amorphous cell of about 72 metal atoms, made self-consistent at the one k-point (¼, ¼, ¼). Each run begins with a rough one in PBEsol, which in a charged cell gives a BRMIX warning, as it starts from neutral atoms. Every run is a single point at a structure that r²SCAN relaxed in our DFT code, in a cell that a learned potential had quenched. A defect's structure is a minimum from a search about one site. It needn't be the lowest there, nor its charge the stable one. The cell has one defect for about 100 O, and a uniform background cancels any charge. Its O are matched to the perfect film's by the least movement, which also names any vacant site, and a distance from the defect is from the nearest of that site and its H. r²SCAN and LAK are meta-GGAs, and HSE06 is a screened hybrid. A quadrupole coupling, as NMR sees it, is C_Q = eQV_zz/h, where V_zz is the largest principal value in size of the electric field gradient at the nucleus, with the atoms at rest and no spin. η is that tensor's asymmetry, from 0 to 1, and near 1 the sign of C_Q means little. Q is 2.85783 for ²H, −25.58 for ¹⁷O, 772 for ¹¹⁵In, 107 for ⁷¹Ga and 122 for ⁶⁷Zn, in mb (Pyykkö, Mol. Phys. 116, 1328, 2018), the last good to 8%. The cores are frozen, so their polarisation is left out. The atoms described are any H, any hydroxyl's O, the nearest metal to any H on metal and, where electrons are trapped, the nearby metal or pair of metals whose spheres gain most s electrons in r²SCAN. Beside an H, those must also match the metals that hold the electrons in our DFT code. If that leaves no O or no metal, the most changed one is added, which is that within 4 Å whose 1s level the defect moves most, up or down. In, Ga and Zn count as bonded to O within 2.65, 2.35 and 2.5 Å, and to H within 2.45, 2.2 and 2.25, and H to O within 1.3.", "film's_making": "The film is modelled by 7 cubic, periodic and stoichiometric cells of 180 atoms, with no surface and no hydrogen of their own. A learned potential cooled each from a melt, at 30 K/ps from 1,900 to 700 K, at no pressure. Most compositions were cooled more slowly, but those like this one then tend to crystallise. 5 more of this film's cells were dropped for beginning to crystallise. r²SCAN relaxed the cells to zero pressure, though a cube keeps a shear stress of about 1 GPa, and aged them: it put a vacancy (neutral, and +2) or a proton at each O, or a hydride beside each metal atom, relaxed, undid that and relaxed again, and kept any form that was over 0.04 eV lower with no O–O or metal–metal bond. A wider search can still find lower ones. A sputtered or ALD film isn't made so, and its structure may differ.", "known_errors": "Against PySCF's r²SCAN with all electrons in 11 small molecules, the gradients at In, Ga and Zn were on average 10 to 12% too small with the usual potentials, and 2 to 4% with semicore ones, which free the next s and p shells. With either they were about 4% too small at O, and 3% too large at H. In four cells of amorphous InGaZnO₄, semicore potentials raised In's by 10%, Ga's by 9% and Zn's by 4%. No value here is corrected for that. In five defects' cells with the usual potentials, a cutoff of 600 eV or four k-points moved an element's in r²SCAN by under 1% on average. No larger cell was tried, and no second code has repeated a film.", "lab_check": "Against seven measured couplings of Zn, Ga and O in crystalline oxides and hydroxides, r²SCAN's median miss was 20%, which misses our bar of 15%, LAK's 20% and HSE06's 18%. r²SCAN's were 20 to 26% too small at three Ga, 43% at the one Zn, and up to 17% too large at three O. With semicore potentials, which we tried afterwards, its median miss was 18%. We found none at In or H, or in a film.", "series": "Quadrupole couplings: oxygen vacancies in amorphous In₂O₃", "cell": {"name": "cell 5, site 125", "atoms_with_no_defect": "In72 O108", "side_Å": 13.43, "film's_density_g/cm³": 6.77}, "charge": "0", "metals_about_the_vacant_site_in_the_perfect_film": "In4", "atoms_within_4_Å_of_the_defect_or_described_below,_by_their_numbers_in_this_cell,_xyz_in_Å": "the vacant site: 0.00 0.00 0.00; In 61: 1.79 0.09 -0.77; In 39: -0.74 1.96 -0.73; O 155: -2.28 0.47 -0.66; In 0: -1.90 -1.57 0.10; In 10: -0.61 0.18 2.46; O 142: -0.76 2.02 1.55; O 149: 2.31 1.00 1.02; O 77: 1.35 -1.63 -2.16; O 146: 2.41 -1.90 0.15; O 157: 0.53 -1.48 2.66; O 104: -1.69 -1.79 -2.13; O 129: -2.43 -0.98 2.08; O 105: -0.73 -3.25 0.48; In 27: 0.84 -3.21 -0.89; In 30: 1.40 2.61 1.91; O 90: 0.72 3.49 -0.13; O 139: 3.06 0.52 -2.39; In 52: 0.09 -1.38 -3.74", "about_this_form": ["In r²SCAN this form's highest filled level lies over the conduction edge or within 0.3 eV of it, so in a larger cell the band may take its electrons."], "nuclei": [{"nucleus": "¹⁷O of atom 155", "is": "the most changed O within 4 Å", "neighbours_(and_how_many_O_each_metal_has)": "In at 2.14 Å (5 O), In at 2.15 Å (6 O), In at 2.21 Å (5 O), In at 2.38 Å (6 O)", "from_the_defect_Å": 2.42, "in_the_perfect_film": "In at 2.10 Å (6 O), In at 2.11 Å (6 O), In at 2.23 Å (6 O), In at 2.32 Å (6 O)", "moved_from_there_Å": 0.31, "in_the_perfect_film_in_r²SCAN": {"C_Q_MHz": 2.79, "η": 0.47}, "C_Q_MHz": {"r²SCAN": 2.77, "LAK": 2.39, "HSE06": 2.89}, "η": {"r²SCAN": 0.34, "LAK": 0.47, "HSE06": 0.48}}, {"nucleus": "¹¹⁵In of atom 61", "is": "a metal with a share of the trapped electrons", "neighbours": "O at 2.07, 2.11, 2.26 and 2.28 Å; nearest metal In at 3.14 Å", "from_the_defect_Å": 1.95, "in_the_perfect_film": "O at 2.05, 2.11, 2.15, 2.17 and 2.26 Å; nearest metal In at 3.25 Å", "moved_from_there_Å": 0.41, "s_electrons_gained_in_r²SCAN": 0.1, "in_the_perfect_film_in_r²SCAN": {"C_Q_MHz": 209, "η": 0.79}, "C_Q_MHz": {"r²SCAN": -209, "LAK": -197, "HSE06": -215}, "η": {"r²SCAN": 0.27, "LAK": 0.42, "HSE06": 0.38}}, {"nucleus": "¹¹⁵In of atom 39", "is": "a metal with a share of the trapped electrons", "neighbours": "O at 2.14, 2.20, 2.20, 2.28 and 2.30 Å; nearest metal In at 3.14 Å", "from_the_defect_Å": 2.22, "in_the_perfect_film": "O at 2.11, 2.20, 2.20, 2.23, 2.25 and 2.35 Å; nearest metal In at 3.20 Å", "moved_from_there_Å": 0.19, "s_electrons_gained_in_r²SCAN": 0.07, "in_the_perfect_film_in_r²SCAN": {"C_Q_MHz": 202, "η": 0.76}, "C_Q_MHz": {"r²SCAN": -141, "LAK": 141, "HSE06": 149}, "η": {"r²SCAN": 0.93, "LAK": 0.88, "HSE06": 0.96}}], "other_atoms_within_4_Å": {"columns": "the atom (and its neighbours), its distance from the defect in Å, C_Q in MHz in the perfect film in r²SCAN, the same here in r²SCAN, LAK and HSE06, and η here in r²SCAN", "rows": ["In 0 (5 O, was 6 O) 2.46 74 206 201 217 0.60", "In 10 (5 O, was 6 O) 2.54 -262 -305 -304 -323 0.41", "O 142 (In4) 2.66 -1.20 -1.71 -1.64 -1.71 0.70", "O 149 (In3) 2.71 4.99 4.59 4.06 4.82 0.46", "O 77 (In4) 3.02 2.62 -1.93 -1.88 2.19 0.91", "O 146 (In4) 3.07 -0.53 1.33 1.22 1.43 0.49", "O 157 (In3) 3.09 5.34 5.58 5.21 5.81 0.48", "O 104 (In4) 3.26 1.89 2.13 2.00 2.26 0.31", "O 129 (In3) 3.34 4.78 5.41 4.94 5.77 0.66", "O 105 (In3, was In4) 3.37 4.55 5.19 4.85 5.41 0.33", "In 27 (5 O) 3.43 257 262 259 275 0.12", "In 30 (6 O) 3.53 -184 -196 -196 -207 0.05", "O 90 (In4) 3.56 -3.40 -3.25 -3.01 -3.37 0.89", "O 139 (In3) 3.92 4.76 5.05 4.54 5.42 0.35", "In 52 (5 O) 3.99 -242 -247 -247 -261 0.75"]}, "run_times": ["r²SCAN ground state, with core levels and field gradients, in VASP, 2 runs (179 to 180 atoms): 432 to 911 s each on 16 vCPUs (AMD EPYC, Intel Xeon).", "LAK ground state, with core levels and field gradients, in VASP (179 atoms): 815 s on 16 vCPUs (AMD EPYC).", "HSE06 ground state, with core levels and field gradients, in VASP (179 atoms): 3,023 s on 16 vCPUs (AMD EPYC)."]}